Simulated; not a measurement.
{"formula": "SrGaH5", "space_group": "Pnma", "property": "electronic permittivity and Born charges", "method": {"name": "HSE06 perturbation theory, with the ions held, on the structure from r²SCAN", "program": "dft", "known_error": "In our tests of HSE06 on 19 crystals without moments, the electronic permittivity was typically 2% from the measured one, and at worst 35% too low."}, "notes": ["Those differ slightly, which adds to the error of any difference between the runs, and can by itself fail a check.", "The indices and the reflectance, at normal incidence, hold well below the gap and above the vibrations, and the polarisability is by Clausius and Mossotti's relation. A single permittivity is a mean over directions, and the single index and the reflectance follow from the mean electronic permittivity. The principal indices are listed lowest first, and the birefringence is their spread.", "Tensors have x along a and y in the plane of a and b, and a Born tensor is that of the atom at its site's listed position, with a row for each direction of the field. An element's sites are numbered in the structure's order.", "The structure's stability wasn't tested in HSE06.", "The remaining notes are on the crystal's structure and ground state.", "The gap in r²SCAN is typically 20 to 30% too narrow, by our tests."], "caution": "Some of these results are doubtful; see the notes after them.", "values": {"electronic_permittivity": 3.6, "refractive_index": 1.9, "principal_refractive_indices": [1.862, 1.909, 1.923], "birefringence": 0.061, "reflectance_below_the_gap": 0.096, "electronic_polarisability_Å3_per_formula_unit": 9.77, "electronic_permittivity_tensor": [[3.47, 0, 0], [0, 3.7, 0], [0, 0, 3.65]], "born_charges_e": [{"site": "Sr", "mean": 2.25, "tensor": [[2.19, 0, -0.07], [0, 2.35, 0], [0.01, 0, 2.22]]}, {"site": "Ga", "mean": 1.59, "tensor": [[1.51, 0, -0.03], [0, 1.59, 0], [-0.04, 0, 1.68]]}, {"site": "H1", "mean": -1.02, "tensor": [[-0.84, 0, 0.05], [0, -1.17, 0], [0.02, 0, -1.05]]}, {"site": "H2", "mean": -0.72, "tensor": [[-0.67, 0, 0.11], [0, -0.44, 0], [0.11, 0, -1.04]]}, {"site": "H3", "mean": -0.68, "tensor": [[-0.79, 0, -0.04], [0, -0.65, 0], [-0.01, 0, -0.61]]}, {"site": "H4", "mean": -0.71, "tensor": [[-0.7, -0.12, -0.01], [-0.17, -0.84, -0.28], [-0.02, -0.22, -0.6]]}]}, "structure": {"cell": {"a": 8.53, "b": 4.708, "c": 8.775}, "sites": [["Sr", "4c", 0.0065, 0.25, 0.1839], ["Ga", "4c", 0.1647, 0.25, 0.5835], ["H", "4c", 0.023, 0.25, 0.9118], ["H", "4c", 0.2159, 0.25, 0.41], ["H", "4c", 0.479, 0.25, 0.9028], ["H", "8d", 0.2253, 0.5235, 0.6691]], "relaxed_in": "r²SCAN", "starting_structure": "a calculated one from the Materials Project"}, "ground_state": {"method": "r²SCAN", "program": "dft", "energy_above_hull_meV_per_atom": 24, "magnetic_order": "none"}, "notes_on_the_results": {"notes": ["The field's k-mesh was a little too coarse. So HSE06's response is corrected by two thirds of the change that r²SCAN shows from that mesh to a converged one, since HSE06's electronic permittivity changed by about that share in our tests. Uncorrected, the mean electronic permittivity is 3.58."]}, "run_times": {"this_property": ["HSE06 single point (28 atoms, 12 k-points): 12 s on 16 vCPUs (AMD EPYC).", "HSE06 DFPT permittivity and Born charges with their ground state (28 atoms, 12 k-points): 9.3 min on 16 vCPUs (AMD EPYC).", "r²SCAN DFPT permittivity and Born charges with their ground state (28 atoms, 12 k-points): 26 s on 16 vCPUs (AMD EPYC).", "r²SCAN DFPT permittivity and Born charges with their ground state (28 atoms, 24 k-points, further k-points of its own for the field's response): 31 s on 4 vCPUs (Intel Xeon 6975P-C).", "Together these used 2.7 vCPU-hours."]}}